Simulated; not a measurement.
{"property": "core-level binding energies and their shifts (XPS)", "molecule": "SiMe3Cl", "molecule_name": "chlorotrimethylsilane", "structure_from": "One conformer of a single free molecule, which r²SCAN+rVV10 in our DFT code relaxed from the learned potential OrbMol's. Some such vapours are largely dimers, and some of these compounds may never have been made.", "series": ["Core levels of trimethylsilyl compounds, Me3SiX, as free molecules, changing the group X", "Core levels of the methylchlorosilanes, as free molecules, changing the number of Cl"], "definition": "A binding energy is the energy that takes one electron out of that atom's core shell, with the other electrons relaxed and the nuclei held, as in the main line of an X-ray photoelectron spectrum (XPS). It counts from the vacuum level. A shift is this line less the other, so that a positive one is a higher binding energy. Its initial-state part is the change in the depth of the shell's Kohn–Sham level without a hole, and its final-state part is the rest, which is negative where the hole is better screened. Satellites, multiplets and vibrations are left out.", "method": "Plane-wave PAW DFT in VASP 6.6.1, in r²SCAN, HSE06, RPBE and PBEsol, all on that one structure, with a cutoff of 450 eV, real-space projectors, Gaussian smearing of 0.05 eV and a cube 15 Å wide, with the Coulomb kernel cut off. The PAW files are Si_GW, C, H and Cl_GW. Each energy is the difference of two self-consistent total energies, with and without the hole (ΔSCF). The hole is spherical and has no spin, and the rest of the core is frozen. The runs have no spin. The electron leaves the molecule. With a hole the bands' fillings are held, with few or no empty bands, so VASP's warnings of too few bands and of their order are expected. The energy is minimised until a step gains under 3 meV, or for at most 40 steps (twice, if those still gain over 30), in PBEsol from the ground state's orbitals, and then in each other functional from the last one's. That aims at the state which grows out of the ground state, though where the hole pulls an empty level down, electrons can drift into it. Charges are Bader's, from critic2, and count the hole's own. They're only a rough guide to a shift, since a hole makes its atom's basin swell, and the border between two atoms of one element moves easily.", "scale": "The calculation gives only differences, so each functional is made to match one measured line of each element, which no shift depends on: Si 2p3/2 at 107.1 eV in SiH4 gas (our estimate from the 107.3 eV that Ozaki et al., 2016 give for Si 2p, which we take for the doublet's centre); C 1s at 290.84 eV in CH4 gas (as given by Wang and Chong, 2025); Cl 2p3/2 at 207.39 eV in HCl gas (as given by Beach, 1985).", "known_errors": "Our lab check was on free molecules. r²SCAN missed 90 measured shifts between two gases or two atoms of one by 0.14 eV on average, or 7% of their mean size (HSE06 by 0.16 eV, RPBE by 0.21 eV and PBEsol by 0.17 eV), and by 0.8 at most, and had the right sign in 86 of the 86 of 0.2 eV or more. That met our own marks. On the molecules by which we chose the PAW files, r²SCAN's shifts differed on average from those of all-electron PySCF, whose whole core relaxes, by 0.18 eV for Si (7%; 6 molecules; 0.11 eV in the final-state part alone), 0.05 eV for C (1%; 10 molecules; 0.03 eV in the final-state part alone) and 0.09 eV for Cl (3%; 7 molecules; 0.03 eV in the final-state part alone). A line also depends on its structure: bonds 0.02 Å shorter moved one molecule's Hf 4f by 0.22 eV.", "second_code": "PySCF repeated the shifts on the same structures, also with a spherical hole that has no spin, but always in the line's own shell, and with the whole core relaxed. Its r²SCAN has all electrons, scalar relativity (X2C), and Dyall's triple-zeta basis, with its core functions on the hole's atom. That missed 84 of our check's measured shifts by 0.14 eV on average, or 7%, where VASP's r²SCAN missed them by 0.13. Its CCSD(T) correlates the valence of a Hartree–Fock state, in which our own script holds the hole as a fixed potential. It has no relativity, and def2-TZVP, which is uncontracted on the hole's atom. That missed 59 of our check's measured shifts by 0.07 eV on average, or 3%, where VASP's r²SCAN missed them by 0.10.", "lines": [{"line": "Si 2p3/2", "atom": "Si1", "which_is": "Si bonded to 3 C and Cl", "atoms_like_it_with_itself": 1, "bond_lengths_ang": {"C": [1.86, 1.86, 1.86], "Cl": [2.08]}, "binding_energy_eV": {"r²SCAN": 106.91, "HSE06": 106.95, "RPBE": 106.81, "PBEsol": 106.9}, "shifts": [{"from": "free SiH4's Si bonded to 4 H", "eV": {"r²SCAN": -0.19, "HSE06": -0.15, "RPBE": -0.29, "PBEsol": -0.2}, "initial-state_part_in_r²SCAN_eV": 0.39, "final-state_part_in_r²SCAN_eV": -0.58}], "that_shift_in_PySCF": {"eV": {"r²SCAN": -0.29, "CCSD(T)": -0.2}}, "in_r²SCAN": {"bader_charge_without_and_with_the_hole_e": [2.82, 1.92]}}, {"line": "C 1s", "atom": "C2", "which_is": "C bonded to 3 H and Si", "atoms_like_it_with_itself": 3, "bond_lengths_ang": {"H": [1.09, 1.09, 1.09], "Si": [1.86]}, "binding_energy_eV": {"r²SCAN": 290.15, "HSE06": 290.17, "RPBE": 290.11, "PBEsol": 290.2}, "shifts": [{"from": "free CH4's C bonded to 4 H", "eV": {"r²SCAN": -0.69, "HSE06": -0.67, "RPBE": -0.73, "PBEsol": -0.64}, "initial-state_part_in_r²SCAN_eV": 0.16, "final-state_part_in_r²SCAN_eV": -0.85}], "that_shift_in_PySCF": {"eV": {"r²SCAN": -0.7, "CCSD(T)": -0.7}}, "in_r²SCAN": {"bader_charge_without_and_with_the_hole_e": [-0.79, -1.41]}}, {"line": "Cl 2p3/2", "atom": "Cl3", "which_is": "Cl bonded to Si", "atoms_like_it_with_itself": 1, "bond_lengths_ang": {"Si": [2.08]}, "binding_energy_eV": {"r²SCAN": 205.32, "HSE06": 205.3, "RPBE": 205.26, "PBEsol": 205.32}, "shifts": [{"from": "free HCl's Cl bonded to H", "eV": {"r²SCAN": -2.07, "HSE06": -2.09, "RPBE": -2.13, "PBEsol": -2.07}, "initial-state_part_in_r²SCAN_eV": -0.96, "final-state_part_in_r²SCAN_eV": -1.11}], "that_shift_in_PySCF": {"eV": {"r²SCAN": -2.06, "CCSD(T)": -1.95}}, "in_r²SCAN": {"bader_charge_without_and_with_the_hole_e": [-0.79, 0.03]}}], "agreement_of_the_functionals": {"shifts_whose_sign_they_agree_on": 3, "shifts_whose_sign_they_disagree_on": 0, "their_mean_span": "0.10 eV, or 10% of the shifts' mean size"}, "structure": {"about": "In Å. The atoms with lines are numbered.", "atoms": ["Si1 0.00 0.00 0.00", "C2 -0.95 1.24 1.01", "Cl3 -0.88 -1.86 0.32", "C 1.77 -0.12 0.55", "H 2.28 0.83 0.41", "H 1.83 -0.38 1.61", "H 2.31 -0.88 -0.02", "H -0.53 2.24 0.88", "H -2.00 1.27 0.71", "H -0.91 0.99 2.07", "C -0.12 0.37 -1.82", "H -1.16 0.39 -2.14", "H 0.33 1.34 -2.05", "H 0.40 -0.39 -2.41"]}, "run_times": ["a molecule's ground state and core hole in PySCF, in r²SCAN, 3 runs (14 atoms): 96 to 128 s each on 16 vCPUs (Intel Xeon).", "a molecule's ground state and core hole in PySCF, in CCSD(T), 3 runs (14 atoms): 601 to 1,022 s each on 16 vCPUs (Intel Xeon)."]}